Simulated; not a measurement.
{"formula": "AgGaS2", "space_group": "I-42d", "property": "core-level binding energy in X-ray photoemission", "of": {"line": "S 2p3/2"}, "method": {"name": "HSE06 without the valence electrons' spin–orbit coupling, with a core electron taken out of one atom in a supercell of 64 atoms, and the valence electrons relaxed (ΔSCF)", "program": "dft", "known_error": "In our tests without moments, this calculation in HSE06 missed 25 measured lines of B to Ti by 0.45 eV on average, mostly on the low side."}, "notes": ["The hole leaves the supercell charged. The DFT code adds 0.30 eV for its periodic images, with the electrons' permittivity of 6.0 to 6.3 that it gives in r²SCAN.", "Counted from the valence band's top, an energy tells as much of that top as of the atom's charge, and a spectrum that is counted from the Fermi level would lie higher.", "The energies are the calculation's own, with no measured line to set their scale. In the supercell, the DFT code's search for a lower state of the electrons was off. Satellites, vibrations and surfaces are left out.", "The remaining notes are on the crystal's structure and ground state.", "r²SCAN puts Cu's and Ag's filled d levels too high, so such a compound's gap is typically 0.6 to 1.1 eV too narrow, and can close."], "values": {"binding_energy_from_the_valence_band_top_eV": 160.75, "counted_from": "the valence band's top"}, "structure": {"cell": {"a": 5.756, "c": 10.392}, "sites": [["Ag", "4a", 0, 0, 0], ["Ga", "4b", 0, 0, 0.5], ["S", "8d", 0.2893, 0.25, 0.125]], "relaxed_in": "r²SCAN", "starting_structure": "a calculated one from the Materials Project"}, "ground_state": {"method": "r²SCAN", "program": "dft", "energy_above_hull_meV_per_atom": 0, "magnetic_order": "none"}, "notes_on_the_results": {"notes": ["The same calculation in plain r²SCAN gives 163.26 eV. Part of that difference is the core's own, and alike in all of the element's crystals.", "The remaining notes are on the crystal's structure and ground state.", "The crystal's relaxation began in space group Cc with 8 atoms in the primitive cell, and ended within 0.03 Å of the higher symmetry of space group I-42d."]}, "run_times": {"this_property": ["HSE06 single point (8 atoms, 72 k-points): 44 s on 16 vCPUs (AMD EPYC).", "r²SCAN DFPT permittivity and Born charges with their ground state (8 atoms, 5×5×5 k-mesh, 6×6×6 k-mesh for the field's response in a reduced basis): 55 s on 16 vCPUs (AMD EPYC).", "pydefect, image-charge correction: 1 s on 4 vCPUs (Intel Xeon).", "HSE06 ΔSCF core-level binding energy from a ground state and a spin-polarised core-hole run (64 atoms, 9 k-points): 65 min on 32 vCPUs (Intel Xeon).", "r²SCAN single point (8 atoms, 72 k-points): 5 s on 4 vCPUs (AMD EPYC).", "r²SCAN ΔSCF core-level binding energy from a ground state and a spin-polarised core-hole run (64 atoms, 9 k-points): 92 s on 16 vCPUs (AMD EPYC).", "Together these used 36 vCPU-hours."]}}